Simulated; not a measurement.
{"formula": "WO3", "space_group": "P2_1/c", "property": "a dopant's or impurity's charge states, levels and formation energy", "of": {"defect": "interstitial Mn"}, "series": ["Guests between the atoms in WO3 (P2_1/c)", "Mn between the atoms in different crystals"], "results": {"r²SCAN": {"method": {"name": "r²SCAN supercell at one k-point, searched from several starting structures in PBEsol, corrected for its size, and set against HSE06's band edges", "program": "VASP 6.6.1 for the supercells and the alignment of the band edges, and our DFT code for the host's permittivities, gap in HSE06 and competing phases, with our own scripts for the search, the relaxations and the size correction", "known_error": "As it's run here, against 10 measured levels of interstitials (all in Si or Ge), this method was 0.08 eV off on average, or 7% of the gap (18% at worst), where guessing mid-gap is 27% off. Any that it didn't find in the gap (2) count as at its edge. That passed our mark. The tests of the method as it's run here weren't blind: the calculation, and our rules for which values count, were refined after results on those cases had been seen, though nothing was fitted to them. Formation energies were checked only for 8 interstitial 3d metals in Si, and were 0.43 eV (16%) from measured ones on average, and mostly too low.", "formation_energies": "They are VASP's, all lowered by 0.12 eV, which is our DFT code's difference from it on single points at a charge of +4, each with its own elements. That is because VASP's PAW files here are lighter. At a charge of +7 the shifted energy still lies about 0.17 eV above our DFT code's."}, "values": {"host_band_gap_in_HSE06_eV": 3.1, "stable_charges": [7, 4, 3, 2, 1], "further_charges_may_be_stable": true, "transition_levels": [{"charges": "+7/+4", "above_valence_band_eV": null, "below_conduction_band_eV": null}, {"charges": "+4/+3", "above_valence_band_eV": 1.77, "below_conduction_band_eV": 1.34}, {"charges": "+3/+2", "above_valence_band_eV": 1.82, "below_conduction_band_eV": 1.28}, {"charges": "+2/+1", "above_valence_band_eV": null, "below_conduction_band_eV": null}], "formation_energy_with_fermi_level_at_valence_band_top_eV": {"+7": null, "+6": -9.65, "+5": -9.28, "+4": -8.76, "+3": -6.99, "+2": -5.17, "+1": null}, "formation_energy_with_fermi_level_in_mid_gap_eV": -2.55, "growth_for_these_energies": {"favours_the_defect": "most", "chemical_potentials_from_elements_at_0_K_eV": {"Mn": -2.4}, "in_equilibrium_with": ["solid W₉O₂₆ (structure by analogy)", "solid MnWO₄ from the Materials Project"]}, "unpaired_electrons": {"+7": 2, "+4": 3, "+3": 4, "+2": 5}, "capture_of_a_carrier": {"charge_before": 3, "captures": "hole", "zero_phonon_line_eV": 1.77, "relaxation_energy_eV": 1.43, "mean_phonon_energy_meV": 41, "huang_rhys_factor": 34.7, "classical_barrier_to_nonradiative_capture_eV": 0.02, "emission_peak_if_radiative_eV": null, "emission_width_at_300_K_eV": null}}, "bader_charges": {"method": "Bader's partition of r²SCAN's density in our DFT code, on VASP's structures and spins, in units of e. They are usually much smaller than formal charges.", "by_the_cell's_charge": {"+7": {"guest": 2.1, "nearest_neighbours": [{"element": "O", "count": 5, "mean_charge": -0.93, "in_the_perfect_crystal": -1.05}]}, "+4": {"guest": 2.0, "nearest_neighbours": [{"element": "O", "count": 6, "mean_charge": -1.1, "in_the_perfect_crystal": -1.06}]}, "+3": {"guest": 1.83, "nearest_neighbours": [{"element": "O", "count": 6, "mean_charge": -1.13, "in_the_perfect_crystal": -1.06}]}, "+2": {"guest": 1.57, "nearest_neighbours": [{"element": "O", "count": 4, "mean_charge": -1.15, "in_the_perfect_crystal": -1.05}]}}}, "second_code": {"method": "Our DFT code repeated the stable states in r²SCAN as single points on VASP's structures and spins, with its own PAW files and its own energies of the elements. It then searched each for a lower electronic state, with the spin free and the atoms held. The structures, the band edges, any change in a larger supercell and any hydrogen-like estimate are taken from the first calculation, so those aren't checked.", "levels_above_valence_band": {"(+4/+3)": {"VASP_eV": 1.77, "dft_eV": 1.82, "difference_as_percent_of_the_gap": 1.8}, "(+3/+2)": {"VASP_eV": 1.82, "dft_eV": 1.9, "difference_as_percent_of_the_gap": 2.6}}, "formation_energy_from_the_elements_in_mid_gap": {"VASP_eV": -4.83, "dft_eV": -4.95, "difference_as_percent": -2.6}, "search_by_charge": {"+7": "It found no state more than 0.05 eV lower.", "+4": "It found no state more than 0.05 eV lower.", "+3": "It found no state more than 0.05 eV lower.", "+2": "It found no state more than 0.05 eV lower."}}}, "HSE06": {"method": {"name": "HSE06 supercell at one k-point, with the atoms relaxed from where r²SCAN left them after a search in PBEsol, and also from where the other hybrid did, and corrected for its size", "program": "Our DFT code, after the semilocal runs in VASP 6.6.1, with our own scripts for the search, the relaxations and the size correction", "known_error": "As it's run here, against 9 measured levels of interstitials (all in Si or Ge), this method was 0.13 eV off on average, or 12% of the gap (28% at worst), where guessing mid-gap is 26% off. Any that it didn't find in the gap (2) count as at its edge. That missed our pass mark, since it lacked over a fifth of the levels. It gave no value for 1 more. The tests of the method as it's run here weren't blind: the calculation, and our rules for which values count, were refined after results on those cases had been seen, though nothing was fitted to them."}, "values": {"host_band_gap_eV": 3.17, "stable_charges": [4, 3, 2, 1, 0], "further_charges_may_be_stable": true, "transition_levels": [{"charges": "+4/+3", "above_valence_band_eV": 1.24, "below_conduction_band_eV": 1.93}, {"charges": "+3/+2", "above_valence_band_eV": 1.5, "below_conduction_band_eV": 1.67}, {"charges": "+2/+1", "above_valence_band_eV": 3.13, "below_conduction_band_eV": 0.03, "doubt": "One of its states may have a widely spread carrier, so it is less sure"}, {"charges": "+1/0", "above_valence_band_eV": null, "below_conduction_band_eV": null}]}}, "DD-RSH-CAM": {"method": {"name": "DD-RSH-CAM supercell at one k-point, with the atoms relaxed from where r²SCAN left them after a search in PBEsol, and also from where the other hybrid did, and corrected for its size", "program": "Our DFT code, after the semilocal runs in VASP 6.6.1, with our own scripts for the search, the relaxations and the size correction", "known_error": "As it's run here, against 9 measured levels of interstitials (all in Si or Ge), this method was 0.23 eV off on average, or 20% of the gap (54% at worst), and mostly too high, where guessing mid-gap is 26% off. Any that it didn't find in the gap (2) count as at its edge. That missed our pass mark, since it lacked over a fifth of the levels. It gave no value for 1 more. The tests of the method as it's run here weren't blind: the calculation, and our rules for which values count, were refined after results on those cases had been seen, though nothing was fitted to them."}, "values": {"host_band_gap_eV": 3.86, "stable_charges": null, "transition_levels": [{"charges": "+3/+2", "above_valence_band_eV": 1.4, "below_conduction_band_eV": 2.46}, {"charges": "+2/+1", "above_valence_band_eV": 3.58, "below_conduction_band_eV": 0.28, "doubt": "One of its states may have a widely spread carrier, so it is less sure"}, {"charges": "+1/0", "above_valence_band_eV": null, "below_conduction_band_eV": null}]}}}, "agreement": "The functionals r²SCAN and HSE06 agree that this defect can turn positive (a donor level), but not on its charges: in r²SCAN it is stable at a charge of +7, +4, +3, +2 and +1; in HSE06 at +4, +3, +2, +1 and 0. A level counts here however deep it is, and needn't dope the crystal. In r²SCAN and HSE06 a state at a disputed charge isn't counted, so that difference may not be real. Further charges may be stable in each. The defect has no settled list of charges in DD-RSH-CAM. Of the levels that can be compared, (+3/+2) differs most: r²SCAN, HSE06 and DD-RSH-CAM put it 59%, 47% and 36% of the way up their gaps, and differ by 23% of the gap. Levels that aren't settled in r²SCAN, HSE06 and DD-RSH-CAM are left out of this comparison, and may differ more. These results aren't independent: the hybrids start from r²SCAN's structures and spins, or from each other's, and try no other charge, and r²SCAN takes HSE06's band edges.", "formation_energy_from_the_elements_in_mid_gap": {"about": "The guest comes from its element at 0 K, and any atom that it replaces returns to its own, so no compound limits their chemical potentials. The Fermi level is in the middle of HSE06's gap, and each method has its own lowest charge there. The elements have r²SCAN's structures and magnetic orders in each method, but for weak moments and moves worth under 0.05 eV, and any change that r²SCAN found in a larger supercell is added in each. Unless it's noted otherwise, the r²SCAN and rev-vdW-DF2 values are VASP's, shifted by our DFT code's difference from it on single points in r²SCAN. The HSE06 value comes from the same code and supercells as its levels, with no dispersion forces. The rev-vdW-DF2 value comes from single points in VASP on r²SCAN's structures and spins, at each charge within 0.5 eV of the lowest in r²SCAN. HSE06's and rev-vdW-DF2's formation energies haven't been checked against measurements. The charge in mid-gap is +4 in r²SCAN, +2 in HSE06, +4 in rev-vdW-DF2. HSE06's value rests on elemental Mn, and a hybrid is poorly suited to a magnetic metal.", "r²SCAN": {"program": "VASP, shifted towards our DFT code", "charge": 4, "energy_eV": -4.95}, "HSE06": {"program": "our DFT code", "charge": 2, "energy_eV": -4.75, "by_charge_with_fermi_level_at_valence_band_top_eV": {"+4": -10.65, "+3": -9.41, "+2": -7.92, "+1": -4.78}}, "rev-vdW-DF2": {"program": "VASP, shifted towards our DFT code", "charge": 4, "energy_eV": -4.72}, "agreement": {"on_the_sign": "they agree", "spread_eV": 0.23, "spread_as_percent_of_the_mean_size": 5}}, "explaining_quantities": {"about": "These are for the first supercell, and the charges that came out stable, except those whose energy is only an estimate. Each functional relaxes from the last one's structure, and stops once it's predicted to gain under 8 meV more (16 in r²SCAN, after its first step), so distances may be a few hundredths of an Å off its own minimum, or still the last one's. One k-point can split bonds that should be equal, by as much as 6% for a soft centre in a narrow gap, and so a splitting of that size doesn't show a real distortion. A guest's move off its site may be false too. Orbitals are Kohn–Sham ones at the supercell's one k-point, which misses the band edges, and count from that functional's own valence-band top with no correction for the cell's charge, so they aren't transition levels. The nearest atoms needn't all be bonded.", "host_band_edges_on_r²SCAN's_structure_with_the_mean_potentials_aligned": {"r²SCAN": {"valence_band_top_eV": 0.0, "conduction_band_bottom_eV": 2.1}, "HSE06": {"valence_band_top_eV": -0.67, "conduction_band_bottom_eV": 2.43}}, "host_static_permittivity_in_r²SCAN_principal_values": [10.3, 37.6, 60.6], "r²SCAN": {"moments_and_shares": "within VASP's atomic spheres", "by_charge": {"+7": {"is_settled": false, "nearest_atoms_Å": {"O": [1.65, 1.81, 1.81, 1.93, 1.99]}, "largest_move_of_a_host_atom_Å": 0.93, "the_cell's_moment_μB": 2, "moment_on_the_guest_μB": 1.8, "highest_filled_orbital": {"eV": 0.04, "percent_on_the_guest": 0}, "lowest_empty_orbital": {"eV": 0.52, "percent_on_the_guest": 0}}, "+4": {"nearest_atoms_Å": {"O": [1.9, 1.91, 1.91, 1.97, 1.99, 2.03]}, "largest_move_of_a_host_atom_Å": 0.49, "the_cell's_moment_μB": 3, "moment_on_the_guest_μB": 2.91, "highest_filled_orbital": {"eV": 0.08, "percent_on_the_guest": 1}, "lowest_empty_orbital": {"eV": 1.93, "percent_on_the_guest": 40}}, "+3": {"nearest_atoms_Å": {"O": [1.95, 1.95, 2.0, 2.06, 2.24, 2.26]}, "largest_move_of_a_host_atom_Å": 0.38, "the_cell's_moment_μB": 4, "moment_on_the_guest_μB": 3.76, "highest_filled_orbital": {"eV": 0.6, "percent_on_the_guest": 52}, "lowest_empty_orbital": {"eV": 2.0, "percent_on_the_guest": 51}}, "+2": {"nearest_atoms_Å": {"O": [2.09, 2.12, 2.13, 2.41, 2.6]}, "largest_move_of_a_host_atom_Å": 0.21, "the_cell's_moment_μB": 5, "moment_on_the_guest_μB": 4.54, "highest_filled_orbital": {"eV": 0.54, "percent_on_the_guest": 63}, "lowest_empty_orbital": {"eV": 2.53, "percent_on_the_guest": 0}}}}, "HSE06": {"moments_and_shares": "Hirshfeld's and Voronoi's, in our DFT code", "by_charge": {"+7": {"is_settled": false, "nearest_atoms_Å": {"O": [1.85, 1.85, 1.88, 1.95, 1.98, 2.08]}, "largest_move_of_a_host_atom_Å": 0.61, "the_cell's_moment_μB": 2, "moment_on_the_guest_μB": 2.92, "highest_filled_orbital": {"eV": -0.07, "percent_on_the_guest": 1}, "lowest_empty_orbital": {"eV": 2.18, "percent_on_the_guest": 2}}, "+4": {"nearest_atoms_Å": {"O": [1.86, 1.87, 1.88, 1.98, 2.01, 2.07]}, "largest_move_of_a_host_atom_Å": 0.53, "the_cell's_moment_μB": 3, "moment_on_the_guest_μB": 2.96, "highest_filled_orbital": {"eV": 0.09, "percent_on_the_guest": 0}, "lowest_empty_orbital": {"eV": 3.0, "percent_on_the_guest": 31}}, "+3": {"nearest_atoms_Å": {"O": [1.91, 1.92, 2.0, 2.08, 2.21, 2.32]}, "largest_move_of_a_host_atom_Å": 0.43, "the_cell's_moment_μB": 4, "moment_on_the_guest_μB": 3.76, "highest_filled_orbital": {"eV": 0.09, "percent_on_the_guest": 25}, "lowest_empty_orbital": {"eV": 3.23, "percent_on_the_guest": 12}}, "+2": {"nearest_atoms_Å": {"O": [2.13, 2.14, 2.15, 2.39, 2.61]}, "largest_move_of_a_host_atom_Å": 0.24, "the_cell's_moment_μB": 5, "moment_on_the_guest_μB": 4.62, "highest_filled_orbital": {"eV": 0.05, "percent_on_the_guest": 36}, "lowest_empty_orbital": {"eV": 3.59, "percent_on_the_guest": 0}}, "+1": {"nearest_atoms_Å": {"O": [2.09, 2.17, 2.18, 2.55, 2.58]}, "largest_move_of_a_host_atom_Å": 0.24, "the_cell's_moment_μB": 4, "moment_on_the_guest_μB": 4.61, "highest_filled_orbital": {"eV": 2.62, "percent_on_the_guest": 0}, "lowest_empty_orbital": {"eV": 3.36, "percent_on_the_guest": 0}}}}, "DD-RSH-CAM": {"moments_and_shares": "Hirshfeld's and Voronoi's, in our DFT code", "by_charge": {"+7": {"is_settled": false, "nearest_atoms_Å": {"O": [1.83, 1.85, 1.86, 2.0, 2.05, 2.14]}, "largest_move_of_a_host_atom_Å": 0.63, "the_cell's_moment_μB": 2, "moment_on_the_guest_μB": 3.35, "highest_filled_orbital": {"eV": -0.19, "percent_on_the_guest": 0}, "lowest_empty_orbital": {"eV": 3.71, "percent_on_the_guest": 34}}, "+3": {"is_settled": false, "nearest_atoms_Å": {"O": [1.89, 1.9, 2.0, 2.12, 2.18]}, "largest_move_of_a_host_atom_Å": 0.48, "the_cell's_moment_μB": 4, "moment_on_the_guest_μB": 3.88, "highest_filled_orbital": {"eV": 0.0, "percent_on_the_guest": 0}, "lowest_empty_orbital": {"eV": 3.97, "percent_on_the_guest": 2}}, "+2": {"is_settled": false, "nearest_atoms_Å": {"O": [2.17, 2.2, 2.22, 2.36, 2.6, 2.66]}, "largest_move_of_a_host_atom_Å": 0.25, "the_cell's_moment_μB": 5, "moment_on_the_guest_μB": 4.71, "highest_filled_orbital": {"eV": -0.17, "percent_on_the_guest": 0}, "lowest_empty_orbital": {"eV": 4.33, "percent_on_the_guest": 0}}, "+1": {"is_settled": false, "nearest_atoms_Å": {"O": [2.12, 2.23, 2.25, 2.5, 2.55, 2.64, 2.64]}, "largest_move_of_a_host_atom_Å": 0.25, "the_cell's_moment_μB": 4, "moment_on_the_guest_μB": 4.7, "highest_filled_orbital": {"eV": 2.79, "percent_on_the_guest": 0}, "lowest_empty_orbital": {"eV": 4.1, "percent_on_the_guest": 0}}}}}, "structure": {"host": {"relaxed_in": "r²SCAN", "relaxed_by": "our DFT code", "cell": {"a": 5.285, "b": 5.195, "c": 7.74, "beta": 91.36}, "sites": [["W", "4e", 0.2458, 0.2352, 0.2141], ["O", "4e", 0.0393, 0.5369, 0.2825], ["O", "4e", 0.2482, 0.1853, 0.494], ["O", "4e", 0.469, 0.5314, 0.7175]], "starting_structure": "a calculated one from the Materials Project"}, "defect_in_r²SCAN": {"supercell_vectors_Å": [[0.0, -10.39, 0.0], [10.571, 0.0, 0.012], [5.093, -5.195, 7.743]], "the_16_nearest_atoms_from_the_guest_by_charge_Å": {"+7, not settled": [["O", 0.73, 1.41, -0.44], ["O", -1.74, 0.44, -0.25], ["O", -0.23, -0.84, -1.59], ["O", -0.82, -1.32, 1.15], ["O", 1.52, -0.82, 0.98], ["O", -0.41, 1.08, 1.74], ["W", -2.31, 0.1, 1.65], ["O", 0.79, -2.96, -0.38], ["O", -0.7, 1.55, -2.57], ["W", -1.83, 0.12, -2.54], ["W", 0.58, -2.54, 1.79], ["O", 2.2, 1.68, 1.75], ["W", 0.68, 2.59, 1.91], ["O", 3.33, 0.43, -0.51], ["O", 2.28, -1.46, -2.2], ["O", 1.87, 1.18, -2.74]], "+4": [["O", 0.44, -0.93, -1.6], ["O", 0.87, 1.4, -0.96], ["O", 1.8, -0.46, 0.47], ["O", -0.64, -1.82, 0.4], ["O", -1.55, 0.86, -0.9], ["O", 0.22, 0.93, 1.79], ["W", 2.2, -0.03, -1.77], ["W", -0.61, 2.73, -1.21], ["W", -0.58, -2.75, -1.25], ["W", 2.07, -0.05, 2.29], ["O", -0.76, 3.04, 0.49], ["O", -2.18, -1.57, -1.75], ["O", 0.74, -1.47, 2.8], ["O", -2.28, 1.44, 2.18], ["O", -3.41, -0.39, 0.49], ["W", -3.17, -0.09, -1.66]], "+3": [["O", 0.53, -0.95, -1.62], ["O", 0.92, 1.39, -1.02], ["O", -0.56, -1.88, 0.37], ["O", 0.37, 0.97, 1.78], ["O", 2.16, -0.41, 0.43], ["O", -1.61, 1.05, -1.19], ["W", 2.25, 0.02, -1.82], ["W", -0.49, -2.71, -1.32], ["W", -0.54, 2.77, -1.31], ["W", 2.23, -0.04, 2.18], ["O", -0.66, 3.04, 0.41], ["O", -2.08, -1.51, -1.83], ["O", 0.89, -1.45, 2.66], ["O", -3.24, -0.33, 0.39], ["O", -2.15, 1.48, 2.1], ["O", -1.83, -1.13, 2.65]], "+2": [["O", -0.09, -2.09, 0.01], ["O", 0.83, 1.05, 1.64], ["O", -1.1, 1.06, -1.49], ["O", 2.39, -0.3, 0.04], ["O", 1.04, -1.03, -2.15], ["O", 1.46, 1.55, -1.66], ["O", -1.3, -1.1, 2.17], ["O", -2.77, -0.33, 0.02], ["O", -1.69, 1.51, 1.67], ["O", -0.1, 3.03, 0.06], ["O", 1.36, -1.49, 2.27], ["O", -1.56, -1.47, -2.16], ["W", 2.62, 0.03, 1.78], ["W", -0.17, 2.7, -1.66], ["W", -0.04, -2.73, -1.7], ["W", 2.49, 0.07, -2.17]]}}}, "notes": {"on all the methods": ["Charges from +7 to +1 were calculated, in a supercell of 64 atoms whose images lie 10.4 Å apart. There, at one mean-value k-point, away from Γ, VASP relaxed 249 defect structures with PBEsol, and then, with r²SCAN, the best at each charge that the defect held. A relaxation stops, often at its first step in the second functional, once it is predicted to gain under 4 meV more in the first or 8 meV in the second (16 after its first step), and that gain is counted. One that runs out of steps may have up to 50 meV left. The size correction (after Kumagai and Oba) uses a static permittivity of 10 to 61 by axis. Of the structures in PBEsol, 168 began from random places, at charges of +7, +6, +5, +4, +3, +2 and +1, and 67 of these came to no usable end. An earlier best structure at each such charge was also relaxed further in PBEsol, towards a tolerance of 0.2 meV. Where PBEsol left other forms near the best there, the lowest few were relaxed in r²SCAN too. Last, three in PBEsol began from the best structure of a nearby charge. That stage, with its finds carried to nearby charges, lowered the first supercell's own state by 0.08 eV at +4, 0.13 eV at +3 and 0.10 eV at +2.", "With r²SCAN, VASP also ran the states that are stable or nearly so in a larger supercell, of 160 atoms whose images lie 13.9 Å apart, but at a charge of +5, a carrier that was held in the first cell didn't stay localised there by our test, which can be too strict. So they all keep the first cell's energies, of which that state's is less sure than usual.", "Only its likeliest places and some random ones were calculated, so a lower one may have been missed.", "A guest that takes a host atom's site, and leaves that atom between the others, can count as this defect too, but the search often misses such forms. The values aren't compared with those of the two as separate defects, which may cost less.", "Only the nearest neighbours are listed, so longer bonds may be left out.", "Every value leaves out spin–orbit coupling, which in r²SCAN narrows the host's gap by 0.05 eV (2%).", "The host was relaxed with its symmetry kept. On a coarser k-mesh that both codes took, VASP's gap with the supercell's PAW files differs from our DFT code's in HSE06 by −0.182 eV (−5.9%), and in DD-RSH-CAM by −0.275 eV (−7.0%). The conduction-band bottom is set by our DFT code's gap, so depths below it from VASP's cells would change by as much against VASP's own.", "DD-RSH-CAM's share of exact exchange comes from the electronic permittivity in r²SCAN, and wasn't made self-consistent. Fitted to the screening in the random-phase approximation on r²SCAN's bands, its inverse range is 1.33 Å⁻¹.", "The search can still miss a lower structure. In 91 settled defects of a random sample, twelve further random starting structures at each charge that they held lowered the least energy at some Fermi level by over 0.1 eV in 11, in r²SCAN's first supercell. The median of those falls was 0.4 eV (17% of the gap), and the largest 1.9 eV. Counting unstable charges too, 27 of 424 states fell by over 0.1 eV. This record's search had one more round than was tested there, and how often that still misses a structure wasn't measured.", "At a charge of +4, +3 and +2, the search's last stage replaced its earlier state, for a gain of under 0.5 eV. That earlier state could still be the lower in a larger supercell or a hybrid.", "To scale any error here, 0.1 eV is 3.2% of this crystal's gap in HSE06. The tests and other runs of ours that the methods' notes cite mostly used earlier builds of the programs."], "on r²SCAN": ["Aligned by the mean electrostatic potential, HSE06's valence-band top lies 0.67 eV below r²SCAN's, and its conduction-band bottom 0.33 eV above r²SCAN's, whose gap is 2.10 eV with the supercell's settings. Unless it is said below, a deep level stays put while those edges move, so its depth changes by that edge's shift.", "The level (+2/+1) isn't given: a further electron may well be held like the one before it, but this method can't show how deeply. It isn't known whether the defect can turn negative.", "At a charge of +3, with four unpaired electrons and 93% of the atoms' spin on one Mn, it has 6 O at 1.95 to 2.26 Å. At a charge of +2, with five unpaired electrons and 95% of the atoms' spin on one Mn, it has 4 O at 2.09 to 2.41 Å. At a charge of +4, with three unpaired electrons and 94% of the atoms' spin on one Mn, it has 6 O at 1.90 to 2.03 Å. At a charge of +7, with two unpaired electrons and 46% of the atoms' spin on one Mn, it has 5 O at 1.65 to 1.99 Å, and one O atom has moved 0.9 Å towards it.", "From its element at 0 K, whatever else that would form, it costs 2.40 eV less.", "At a charge of +3 the defect can capture a hole from the valence-band top, which frees 1.77 eV. The atoms then move, by 3.4 amu^½ Å in mass-weighted distance, and give 1.43 eV to phonons, so the emission peaks at 0.34 eV. Of that relaxation, 0.47 eV is the correction for the cell's size, mostly for the ions' polarisation beyond it. The motion and its forces are only those within the cell. By the forces that set off that motion, the phonons' mean energy is 41 meV, and so the Huang–Rhys factor is 35. That makes the band 0.57 eV wide at half its height in the cold, and 0.70 eV at 300 K. The two states' parabolas cross 0.02 eV up, which is the classical barrier to capture without light. Any error in HSE06's gap passes into these energies. Stiff modes rule the phonons' mean energy, so the Huang–Rhys factor is a lower bound. This isn't the light of a transition within Mn's own d or f shells, which wasn't calculated. By these energies so much of what the capture frees goes to phonons that it would hardly give light, so its peak and width are only for information. The hole is taken from its band's edge, though by this method it first traps itself in this crystal, by 0.39 eV, which would lower the zero-phonon line by as much. In our tests of an earlier version of this method in GaN, emission peaks were 0.15 to 0.9 eV too low, or 4 to 26% of its gap.", "Where Mn has a partly filled d or f shell, its levels are less sure, since r²SCAN misplaces such a shell. At a charge of +7 the correction for the cell's size is 1.4 eV. It takes the charge as a point, and hasn't been tested here at so high a charge, so what rests on that state is less sure than usual.", "These further numbers aren't settled. By r²SCAN's own states, at +7, +6, +5, +4, +3, +2 and +1, (+2/+1) lies 0.29 eV inside the conduction band. A carrier in a wide orbital is counted from its band edge there, and moves with it from r²SCAN to HSE06. The energy of so spread an electron depends on the cell. At its one k-point, the perfect crystal's lowest empty level lies 0.39 eV above the conduction-band bottom.", "Whether a charge more negative than +1 is stable isn't known, since that turns on an energy that this method can't give.", "These numbers aren't settled, and are only for information. With the Fermi level at the valence-band top, the formation energy came out at −10.51 eV at a charge of +7, −2.12 eV or less at +1 and 0.98 eV or less at 0. A bound isn't a run's energy, but that of the next charge with a weakly bound carrier added. Counted from the valence-band top, the runs put the level (+7/+4) at 0.58 eV.", "O₂ is taken as no richer than at 1000 K and 1 bar, and all else is at 0 K. With the Fermi level less than 2.58 eV above the valence-band top its energy is below zero, so it would form until it had pushed the Fermi level back.", "The energy at a charge of +7 and the levels beside it aren't settled, since they turn on whether one of its orbitals shifts with a band edge from r²SCAN to HSE06. The charge +3 is stable by only 0.03 eV, which is within this method's error, so it may not be stable at all. In such a compound of W, HSE06's gap may be too wide as well as too narrow, and the levels' depths err with it. The edges' error also passes into the formation energies of charged states, and of those with a shallow or localised carrier.", "The chemical potentials rest on energies at 0 K in r²SCAN, by our DFT code, of the elements, the host and any competing phases, each relaxed within its symmetry and searched for lower magnetic states in small cells. Those phases were picked from lists of known and predicted crystals by earlier calculations and learned potentials' estimates, so one may have been missed. Unmeasured cells that seem to be only the host with a little of the guest weren't counted.", "The potentials depend on a compound of which our lists have no measured structure. If it isn't really so stable, the defect would usually cost less."], "on HSE06": ["Our DFT code then relaxed the perfect cell and eight of the defect's structures in HSE06, on the same lattice. The perfect cell's atoms moved by up to 0.07 Å, which gained 0.29 eV, and the defect's structures were given the same moves beforehand. The valence-band top and the gap of 3.17 eV are HSE06's by our DFT code for the crystal's own cell, whose atoms were relaxed likewise, but on a k-mesh and with its symmetry kept. That widened the gap by 0.06 eV.", "At a charge of +7 the last holes include some on the host's atoms, up to 5.5 Å from the guest. Their level of 0.62 eV is hardly deeper, if at all, than that of a hole in the perfect crystal, which we estimate at 0.47 eV. So that charge isn't counted. Whether a charge more positive than +4 is stable isn't known.", "A carrier is widely spread in the hybrid. Such an electron's level is less sure, and for interstitial 3d metals in Si has come out too shallow.", "At each structure's end our DFT code searched for a lower electronic state, with the net spin free. The atoms were held in that search, so it can miss a state that is lower only once they have moved. For the states that count it found none more than 0.03 eV lower.", "At a charge of +5 the defect was also relaxed from the structure and spin that it has in DD-RSH-CAM, which gave no clearly lower state that it holds tightly.", "As the Fermi level rises through the gap, the defect's charge seems to go from +7 to +4, then +3, then +2, then +1, then 0. (+7/+4) isn't settled, and came out 0.62 eV above the valence-band top and 2.55 eV below the conduction-band bottom. It takes more than one electron at once (negative U), and there the charge +6 lies 0.34 eV higher and +5 lies 0.22 eV higher. (+4/+3) lies 1.24 eV above the valence-band top and 1.93 eV below the conduction-band bottom. (+3/+2) lies 1.50 eV above the valence-band top and 1.67 eV below the conduction-band bottom. (+2/+1) lies 3.13 eV above the valence-band top and 0.03 eV below the conduction-band bottom. (+1/0) isn't settled: at a charge of 0, a further electron may well be held like the one before it, but this method can't show by how much. It isn't known whether the defect can turn negative.", "Counting from the valence-band top, the study from r²SCAN's energies, in HSE06's gap of 3.10 eV on r²SCAN's structure, has (+7/+4) at 0.58 eV; (+4/+3) at 1.77 eV; (+3/+2) at 1.82 eV; (+2/+1) not settled; (+1/0) not settled. Not all of that study's levels are settled.", "At a charge of +3, with four unpaired electrons and 93% of the atoms' spin on one Mn, it has 6 O at 1.91 to 2.32 Å. At a charge of +4, with three unpaired electrons and 94% of the atoms' spin on one Mn, it has 6 O at 1.86 to 2.07 Å. At a charge of +2, with five unpaired electrons and 92% of the atoms' spin on one Mn, it has 4 O at 2.13 to 2.39 Å. At a charge of +1, with four unpaired electrons and 78% of the atoms' spin on one Mn, it has 3 O at 2.09 to 2.18 Å. At a charge of +7, with two unpaired electrons and 48% of the atoms' spin on one Mn, it has 6 O at 1.85 to 2.08 Å.", "The defect's own relaxation in HSE06 gained 1.07 eV at +7, 0.94 eV at +6, 0.13 eV at +5, 0.10 eV at +4, 0.07 eV at +3, 0.05 eV at +2 and 0.09 eV at +1. At a charge of +1 a carrier has a wide orbital, which in so small a cell gains up to 0.15 eV too much by exchange with itself, so it may be bound that much less.", "At a charge of +3 the defect can capture an electron from the conduction-band bottom, which frees 1.67 eV. Its luminescence isn't settled, since in one parabola the forces would account for under half of the relaxation within the cell (as where a bond forms or breaks, or more rarely where one k-point sets the two states' unlike orientations apart in energy). The atoms then move, by 7.8 amu^½ Å in mass-weighted distance. Any error in HSE06's gap passes into these energies.", "Where Mn has a partly filled d or f shell, its levels are less sure, since its starting structures and spins come from semilocal functionals, and a hybrid too can misplace such a shell. At a charge of +7 the correction for the cell's size is −0.1 eV. It takes the charge as a point, and hasn't been tested here at so high a charge, so what rests on that state is less sure than usual.", "In such a compound of W, HSE06's gap may be too wide as well as too narrow, and the levels' depths err with it.", "The search can miss holes that are trapped on separate anions, and the hybrid was given a further start for them only where its notes say so, on one choice of atoms. So a state with several holes may lie lower than any here, by some tenths of an eV or more, which would move or add levels on the valence band's side."], "on DD-RSH-CAM": ["Our DFT code then relaxed the perfect cell and eight of the defect's structures in DD-RSH-CAM, on the same lattice. The perfect cell's atoms moved by up to 0.17 Å, which gained 1.23 eV, and the defect's structures were given the same moves beforehand. The valence-band top and the gap of 3.86 eV are DD-RSH-CAM's by our DFT code for the crystal's own cell, whose atoms were relaxed likewise, but on a k-mesh and with its symmetry kept. That narrowed the gap by 0.04 eV. DD-RSH-CAM's share of exact exchange falls from 100% at short range to 19% at long range, which is the inverse of the crystal's electronic permittivity, and is half way between at 0.4 Å. Where a band edge is made of d levels whose shell isn't full, DD-RSH-CAM's gap can be far too wide: by 1 to 3 eV in the monoxides from MnO to NiO (Liu et al., 2020, J. Phys.: Condens. Matter 32, 015502). In our tests it is 0.7 eV too wide in TiO₂, whose shell is empty, and in LiCoO₂, whose cobalt has no moment, it is 6.5 eV where HSE06 gives 4.2.", "At a charge of +7 the last holes include some on the host's atoms, up to 5.5 Å from the guest. Their level of 1.29 eV is hardly deeper, if at all, than that of a hole in the perfect crystal, which we estimate at 1.31 eV. So that charge isn't counted. Whether a charge more positive than +3 is stable isn't known.", "A carrier that is widely spread in r²SCAN isn't shown to be localised in the hybrid. Such an electron's level is less sure, and for interstitial 3d metals in Si has come out too shallow.", "At each structure's end our DFT code searched for a lower electronic state, with the net spin free. The atoms were held in that search, so it can miss a state that is lower only once they have moved. For the states that count it found none more than 0.03 eV lower.", "At a charge of +5 the defect was also relaxed from the structure and spin that it has in HSE06, which gave no clearly lower state that it holds tightly.", "As the Fermi level rises through the gap, the defect's charge seems to go from +7 to +3, then +2, then +1, then 0. (+7/+3) isn't settled, and came out 1.29 eV above the valence-band top and 2.57 eV below the conduction-band bottom. It takes more than one electron at once (negative U), and there the charge +6 lies 0.38 eV higher, +5 lies 0.19 eV higher and +4 lies 0.33 eV higher. (+3/+2) lies 1.40 eV above the valence-band top and 2.46 eV below the conduction-band bottom. (+2/+1) lies 3.58 eV above the valence-band top and 0.28 eV below the conduction-band bottom. (+1/0) isn't settled: at a charge of 0, a further electron may well be held like the one before it, but this method can't show by how much. It isn't known whether the defect can turn negative.", "Counting from the valence-band top, the study from r²SCAN's energies, in HSE06's gap of 3.1 eV, has (+7/+4) at 0.58 eV; (+4/+3) at 1.77 eV; (+3/+2) at 1.82 eV; (+2/+1) not settled; (+1/0) not settled. That puts (+7/+4) 2.52 eV, (+4/+3) 1.34 eV and (+3/+2) 1.28 eV below HSE06's conduction-band bottom. Not all of that study's levels are settled.", "At a charge of +3, with four unpaired electrons and 93% of the atoms' spin on one Mn, it has 5 O at 1.89 to 2.18 Å. At a charge of +2, with five unpaired electrons and 94% of the atoms' spin on one Mn, it has 5 O at 2.17 to 2.60 Å. At a charge of +1, with four unpaired electrons and 78% of the atoms' spin on one Mn, it has 5 O at 2.12 to 2.55 Å. At a charge of +7, with two unpaired electrons and 48% of the atoms' spin on one Mn, it has 6 O at 1.83 to 2.14 Å.", "The defect's own relaxation in DD-RSH-CAM gained 1.82 eV at +7, 1.49 eV at +6, 0.57 eV at +5, 0.34 eV at +4, 0.25 eV at +3, 0.12 eV at +2 and 0.17 eV at +1.", "The following capture's numbers are only for information, and aren't settled, since one of its two states isn't counted as stable. At a charge of +7 the defect can capture an electron from the conduction-band bottom, which frees 2.19 eV. The atoms then move, by 4.6 amu^½ Å in mass-weighted distance, and give 0.63 eV to phonons, so the emission peaks at 1.56 eV. By the forces that set off that motion, the phonons' mean energy is 52 meV, and so the Huang–Rhys factor is 12. That makes the band 0.42 eV wide at half its height in the cold, and 0.49 eV at 300 K. The two states' parabolas cross 0.97 eV up, which is the classical barrier to capture without light. Any error in DD-RSH-CAM's gap passes into these energies. This capture is at the level (+7/+6), 1.67 eV above the valence-band top and 2.19 eV below the conduction-band bottom. That isn't among the levels above, since the state at a charge of +6 misses being stable by 0.38 eV where it comes nearest. In that state, with one unpaired electron and 56% of the atoms' spin on one Mn, it has 6 O at 1.83 to 2.12 Å.", "Where Mn has a partly filled d or f shell, its levels are less sure, since its starting structures and spins come from semilocal functionals, and a hybrid too can misplace such a shell. At a charge of +7 the correction for the cell's size is 0.0 eV. It takes the charge as a point, and hasn't been tested here at so high a charge, so what rests on that state is less sure than usual.", "The search can miss holes that are trapped on separate anions, and the hybrid was given a further start for them only where its notes say so, on one choice of atoms. So a state with several holes may lie lower than any here, by some tenths of an eV or more, which would move or add levels on the valence band's side."]}, "run_times": ["HSE06 single point, with a search for lower states, in our DFT code, 2 runs (64 to 65 atoms): 426 to 432 s each on 8 vCPUs (AMD EPYC).", "HSE06 relaxation, with a search for lower states, in our DFT code, 11 runs (64 to 65 atoms): 259 to 2,482 s each on 8 vCPUs (AMD EPYC, Intel Xeon).", "HSE06 band edges of the host in our DFT code (16 atoms): 20 s on 16 vCPUs (AMD EPYC).", "HSE06 relaxation of the host's own cell in our DFT code (16 atoms): 77 s on 8 vCPUs (AMD EPYC).", "HSE06 band edges of the host in our DFT code (16 atoms): 58 s on 8 vCPUs (Intel Xeon).", "DD-RSH-CAM single point, with a search for lower states, in our DFT code, 2 runs (64 to 65 atoms): 435 to 978 s each on 8 vCPUs (AMD EPYC).", "DD-RSH-CAM relaxation, with a search for lower states, in our DFT code, 10 runs (64 to 65 atoms): 823 to 4,993 s each on 8 vCPUs (AMD EPYC, Intel Xeon).", "DD-RSH-CAM band edges of the host in our DFT code (16 atoms): 30 s on 16 vCPUs (AMD EPYC).", "DD-RSH-CAM relaxation of the host's own cell in our DFT code (16 atoms): 395 s on 8 vCPUs (Intel Xeon).", "DD-RSH-CAM band edges of the host in our DFT code (16 atoms): 154 s on 8 vCPUs (Intel Xeon).", "HSE06 single point of a reference in our DFT code (29 atoms): 1,838 s on 8 vCPUs (AMD EPYC).", "r²SCAN single point, with a search for lower states, in our DFT code, 5 runs (64 to 65 atoms): 38 to 88 s each on 8 vCPUs (AMD EPYC).", "r²SCAN single point of a reference in our DFT code (29 atoms): 104 s on 8 vCPUs (AMD EPYC)."]}